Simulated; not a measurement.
{"formula": "ZrTa2P", "space_group": "Cmcm", "property": "electric field gradients and quadrupole couplings", "method": {"name": "r²SCAN", "program": "dft", "known_error": "In our tests on 74 crystals, 83 quadrupole couplings of various elements lay typically 10% from the measured ones, and within 25% four times in five, though small ones can be far off."}, "notes": ["The gradients are for atoms at rest. Vzz is the tensor's principal value of largest size. A coupling is the size of eQVzz/h, for the isotope's tabulated quadrupole moment Q (Stone, IAEA, INDC(NDS)-0833, 2021).", "Spin–orbit coupling is left out, which can move the gradients at and beside Ta. In our tests it moved some heavy elements' by next to nothing, and Bi's in Bi₂Se₃ by over half."], "caution": "Some of these results are doubtful; see the notes after them.", "structure": {"cell": {"a": 3.531, "b": 9.943, "c": 7.958}, "sites": [["Zr", "4c", 0, 0.0425, 0.25], ["Ta", "8f", 0, 0.3516, 0.0536], ["P", "4c", 0, 0.7556, 0.25]], "relaxed_in": "r²SCAN", "starting_structure": "a calculated one from the Alexandria database"}, "values": {"sites": {"Zr": {"Vzz_1e21_V_per_m2": 4.98, "asymmetry": 0.99, "isotope": "91Zr", "quadrupole_coupling_size_MHz": 21.2, "highest_NQR_line_MHz": 5.62}, "Ta": {"Vzz_1e21_V_per_m2": -14.6, "asymmetry": 0.84, "Vzz_axis": "at 81° to its shortest bond (to P)", "isotope": "181Ta", "quadrupole_coupling_size_MHz": 1120, "highest_NQR_line_MHz": 222}, "P": {"Vzz_1e21_V_per_m2": 0.97, "asymmetry": 0.8}}}, "ground_state": {"method": "r²SCAN", "program": "dft", "energy_above_hull_meV_per_atom": 33, "magnetic_order": "none"}, "notes_on_the_results": {"notes": ["By Löwdin's projections, Ta's d orbitals hold 4.17 electrons, and dxy + dx²−y² − (dxz + dyz)/2 − dz² is −0.12, with z along the axis of Vzz. These counts move charge from anions to cations, so they compare only between sites with like neighbours, and to about 0.03 electron. A positive imbalance makes Vzz more positive, but uneven p orbitals, which aren't counted, often outweigh it.", "At Zr and P, a coarser mesh of k-points may change the gradient by up to a quarter, or by 0.04 × 10²¹ V/m² where it is small.", "Where the asymmetry is near 1, Vzz's sign and axis say little."]}, "run_times": {"this_property": ["r²SCAN single point with electric field gradients, 2 runs (8 atoms): 10 s (1,512 k-points) and 17 s (3,024 k-points) on 16 vCPUs (AMD EPYC).", "r²SCAN single point (8 atoms, 600 k-points): 23 s on 4 vCPUs (AMD EPYC).", "Together these used 8.7 vCPU-minutes."]}}